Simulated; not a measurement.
{"formula": "YScO2Se", "space_group": "P2_1/m", "property": "point defect", "of": {"defect": "Y on Sc's site"}, "method": {"name": "HSE06 supercell at one k-point, with the atoms held where r²SCAN left them after a search in PBEsol, and corrected for its size", "program": "VASP 6.6.1, with our DFT code for the band gap and the permittivities, and pydefect 0.10.1 for the correction", "known_error": "This sort of defect wasn't checked systematically, but donors' levels deeper than 0.1 eV were 0.3 eV from measured ones on average, and anion vacancies' 0.5 eV; it binds localised holes less deeply than our study in r²SCAN, by up to 2 eV in the widest gaps."}, "notes": ["Charges from +2 to −2 were calculated, in a supercell of 60 atoms whose images lie 10.1 Å apart. There, at one mean-value k-point, away from Γ, VASP relaxed 16 defect structures with PBEsol, and then, with r²SCAN, the best at each charge that the defect held. A relaxation stops, often at its first step in the second functional, once it is predicted to gain under 4 meV more in the first or 8 meV in the second, and that gain is counted. One that runs out of steps may have up to 50 meV left. The size correction (after Kumagai and Oba) uses a static permittivity of 11 to 21 by axis.", "An electron that might trap itself beside it wasn't sought. Only the nearest neighbours are listed, so longer bonds may be left out.", "The remaining notes are on the crystal's structure and ground state.", "The gap in r²SCAN is typically 20 to 30% too narrow, by our tests."], "caution": "Some of these results are doubtful; see the notes after them.", "values": {"host_band_gap_eV": 3.25, "stable_charges": [0], "transition_levels": []}, "structure": {"cell": {"a": 6.378, "b": 3.935, "c": 7.322, "beta": 110.66}, "sites": [["Y", "2e", 0.1879, 0.25, 0.4343], ["Sc", "2e", 0.1562, 0.25, 0.9269], ["O", "2e", 0.9691, 0.25, 0.1038], ["O", "2e", 0.9861, 0.25, 0.6333], ["Se", "2e", 0.5328, 0.25, 0.2551]], "relaxed_in": "r²SCAN", "starting_structure": "a calculated one from the Alexandria database"}, "ground_state": {"method": "r²SCAN", "program": "our DFT code", "energy_above_hull_meV_per_atom": 5, "magnetic_order": "none"}, "notes_on_the_results": {"notes": ["VASP then ran HSE06 on two of the defect's structures and on the perfect cell, with the atoms held. Those are the states that were stable in r²SCAN or might become so, and the hybrid hasn't tested any other charge. The valence-band top is the perfect cell's highest level, moved by r²SCAN's step from its k-point to the true top, and the gap of 3.2 eV is HSE06's by our DFT code.", "The defect is neutral at every Fermi level, with no level found in the gap. No positive state was found to be stable in the gap (though the crossing (+1/0) lies only 0.23 eV inside the valence band). No negative state was found to be stable in the gap.", "Counting from the valence-band top, the study from r²SCAN's energies, in the same gap, has (+1/0) at 0.03 eV. That study's energy at a charge of +1 isn't plain r²SCAN's, whose self-interaction tends to spread a carrier. The trapped hole's energy is taken from its orbital, as calculated in the same structure without that carrier.", "At a charge of 0, it has 4 O at 2.18 to 2.24 Å and 1 Se at 2.78 Å, where Sc had 4 O at 2.04 to 2.11 Å and 1 Se at 2.73 Å.", "HSE06 often makes so wide a gap too narrow, by a few tenths of an eV or, in the widest, by over 2 eV, so levels may lie further from one edge or both than is given, and one just inside the true gap may be missed."]}, "run_times": {"this_property": ["Our DFT code, r²SCAN single point (10 atoms, 54 k-points): 9 s on 4 vCPUs (AMD EPYC).", "Our DFT code, HSE06 single point with band energies (10 atoms, 54 k-points, bands at 3 k-points): 46 s on 16 vCPUs (AMD EPYC).", "Our DFT code, r²SCAN single point with band energies (10 atoms, 120 k-points, bands at 4 k-points): 12 s on 4 vCPUs (AMD EPYC).", "Our DFT code, r²SCAN DFPT Γ-point phonons, permittivity and Born charges with their ground state (10 atoms, 54 k-points, further k-points of its own for the field's response): 26 s on 16 vCPUs (AMD EPYC).", "pydefect, finite-size charge corrections, 18 runs: 2 to 6 s each on 4 vCPUs, summing to 43 s.", "Its runs, timed or not, include those on the perfect crystal, and the semilocal search for the defect's structures."]}}